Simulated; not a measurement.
{"material": "amorphous C₆₉H₃₁ at 2.540 g/cm³", "family": "covalent amorphous films", "design": {"base": "C", "second": "H", "second_percent": 31, "third": null, "third_percent": 0, "fourth": null, "fourth_percent": 0, "packing": 92}, "nominal_atomic_percent": {"C": 69.0, "H": 31.0}, "method": "One cell of this glass, which learned potentials quenched from the melt and DFT then relaxed. One cell's values scatter about the glass's. Springs hindered gas molecules from forming while it was hot, and where there is Si they also hinder any O from bonding to C or H. The density is an input. So fast a quench leaves far more dangling bonds than a real film has, and the composition may really crystallise or unmix. VASP then calculated the cells in r²SCAN+rVV10 at one k-point, without spin. A cell counts as relaxed if no force is over 0.15 eV/Å. A learned potential proposes how the ions follow a strain or a field, and directions in which it slides are pinned. That can leave one cell's modulus a fifth too high. The moduli are Voigt's averages, an upper bound. Neighbours are counted within 0.4 Å of the sum of their covalent radii but not across four-membered rings, and their means are over the atoms other than hydrogen. The mean bond length averages each kind of bond's median, and leaves out bonds to hydrogen. The formation energy is from the elements' crystals and molecules, whose runs had their own cutoff and k-meshes, with no correction. The electrons' responses are plain r²SCAN's. The spectrum is of independent electrons on a finer mesh, with the empty bands raised by HSE06's shift. The index is at 633 nm, from ε∞ in a finite field, with that spectrum's dispersion. A defect's absorption can pull a cell's index below √ε∞.", "check_against_measurements": {"summary": "Against measurements on deposited films, at their measured densities, this method's mean error, and its root-mean-square error in a change, were: Young's modulus 15% high and 31% (9 cases, and 4 with no value); index 31% high and 76% (10 cases, and 7 with no value); dielectric constant κ 4% low and 23% (13 cases, and 1 with no value). Over amorphous materials of all sorts, they were 1% high and 2% for 50 bond lengths, and 1% high and 13% for 53 coordination numbers. The index did no better than predicting no change. No formation energy or thermal conductivity was compared.", "properties": {"Young's modulus": {"bar": "missed, with an error in a change of 31%, against a bar of 22% and 143% for predicting no change", "least_change_taken_as_resolved": "37%"}, "dielectric constant κ": {"bar": "missed, with an error in a change of 23%, against a bar of 15% and 40% for predicting no change", "least_change_taken_as_resolved": "27%"}, "mean bond length": {"bar": "missed, with an error in a change of 2.7% among films, against a bar of 2% and 22% for predicting no change", "least_change_taken_as_resolved": "4%"}, "mean coordination number": {"bar": "missed, with an error in a change of 13% (15% among films), against a bar of 10% and 69% for predicting no change", "least_change_taken_as_resolved": "17%"}}, "failed": {"refractive index": "an error in a change of 76%, against a bar of 3.5% and 18% for predicting no change"}}, "atoms_in_the_cell": {"C": 89, "H": 40}, "density_g_per_cm3": 2.54, "youngs_modulus_gpa": 395.211, "mean_coordination": 3.596, "mean_bond_length_angstrom": 1.497, "formation_energy_ev_per_atom": 0.316, "pressure_gpa": 18.529, "bulk_modulus_gpa": 241.917, "shear_modulus_gpa": 160.953, "hse06_gap_between_levels_at_gamma_ev": 0.406, "failures": ["It gave no response to a field. Its gap in r²SCAN is under 0.25 eV, which is too narrow for a finite field."], "structure_from_the_learned_potential": {"cubic_cell_side_angstrom": 8.984, "positions_angstrom": {"C": [[0.715, 1.597, 3.2], [0.937, 7.123, 3.628], [5.271, 4.226, 5.991], [1.521, 7.418, 6.66], [7.38, 2.348, 4.288], [8.564, 7.068, 7.968], [2.812, 5.93, 4.248], [6.903, 0.188, 3.137], [8.706, 4.363, 3.792], [1.625, 6.226, 8.733], [7.509, 0.765, 0.594], [6.064, 4.19, 3.797], [6.136, 4.728, 5.088], [1.253, 0.173, 1.251], [8.258, 5.644, 4.451], [6.483, 7.94, 3.579], [7.161, 5.658, 5.261], [6.893, 1.838, 7.14], [7.373, 3.592, 3.453], [3.607, 6.193, 7.213], [5.06, 6.348, 7.647], [1.441, 0.395, 5.082], [8.342, 4.159, 1.422], [5.432, 3.781, 0.957], [0.061, 3.836, 6.171], [6.213, 7.174, 7.104], [8.846, 2.026, 4.41], [2.397, 3.243, 3.293], [5.962, 8.631, 7.253], [1.643, 5.314, 2.064], [6.937, 0.556, 6.645], [0.135, 7.384, 6.769], [4.398, 8.29, 0.144], [6.896, 6.953, 2.763], [7.2, 6.676, 8.101], [3.606, 3.932, 2.75], [1.512, 2.599, 1.017], [0.145, 0.996, 5.505], [3.666, 4.725, 7.738], [1.578, 1.38, 0.486], [5.125, 4.651, 7.443], [5.927, 2.258, 8.149], [8.844, 3.912, 0.039], [4.978, 0.121, 8.049], [0.257, 0.38, 2.358], [8.893, 6.803, 1.378], [7.998, 0.121, 5.801], [6.429, 1.703, 0.479], [6.334, 1.373, 3.748], [1.885, 0.985, 3.964], [0.479, 3.406, 4.806], [6.142, 2.622, 1.573], [5.793, 7.593, 4.79], [8.848, 6.921, 4.47], [4.002, 7.7, 2.47], [5.308, 2.075, 2.825], [4.601, 1.547, 7.933], [4.821, 3.39, 3.626], [7.58, 7.46, 1.6], [0.848, 6.516, 2.339], [4.183, 6.018, 0.857], [8.198, 7.677, 5.614], [0.494, 4.232, 2.458], [2.011, 5.061, 0.575], [1.25, 2.855, 2.442], [0.362, 6.698, 0.051], [3.31, 0.647, 3.593], [3.827, 6.353, 2.085], [7.51, 3.093, 2.068], [2.998, 3.491, 5.611], [4.152, 1.107, 2.375], [4.615, 8.762, 1.629], [3.247, 8.178, 3.445], [5.864, 3.765, 8.453], [7.778, 0.059, 1.925], [3.964, 3.737, 1.201], [2.991, 5.391, 2.852], [6.601, 6.811, 0.476], [3.465, 4.845, 0.317], [2.748, 4.087, 6.789], [2.326, 7.363, 4.224], [4.41, 3.242, 5.212], [1.999, 3.333, 4.591], [6.831, 6.983, 5.748], [2.279, 6.726, 7.614], [1.714, 1.07, 8.037], [1.338, 3.758, 0.127], [5.06, 6.888, 0.099], [2.167, 8.142, 5.561]], "H": [[8.604, 4.709, 8.336], [0.459, 3.194, 6.936], [8.129, 2.218, 2.078], [7.038, 2.607, 5.281], [1.79, 4.54, 6.872], [7.825, 5.1, 1.491], [3.864, 0.903, 4.503], [3.478, 1.605, 1.711], [0.774, 0.617, 7.742], [3.334, 8.131, 0.003], [5.78, 1.019, 4.611], [6.55, 5.935, 2.859], [8.437, 2.988, 8.636], [1.752, 3.465, 8.17], [0.838, 8.494, 0.516], [2.12, 8.609, 1.617], [6.894, 4.074, 8.428], [5.778, 4.669, 1.471], [0.349, 4.864, 6.371], [4.696, 2.217, 5.47], [3.187, 8.39, 5.887], [1.97, 1.881, 7.372], [3.543, 2.821, 0.849], [5.258, 8.406, 5.264], [3.785, 5.807, 4.704], [5.082, 6.808, 4.583], [4.144, 1.764, 6.976], [3.631, 6.155, 6.146], [0.438, 8.542, 3.078], [7.495, 0.027, 8.784], [3.887, 1.803, 8.694], [8.427, 1.328, 0.336], [6.619, 5.813, 0.877], [2.091, 5.389, 4.83], [7.971, 3.875, 6.244], [7.722, 2.482, 6.995], [7.235, 5.606, 7.86], [2.444, 0.287, 7.879], [5.685, 8.75, 1.705], [0.308, 1.59, 6.394]]}}, "structure_relaxed_by_dft": {"cubic_cell_side_angstrom": 8.984, "positions_angstrom": {"C": [[0.706, 1.609, 3.204], [0.978, 7.094, 3.673], [5.317, 4.176, 6.02], [1.536, 7.439, 6.672], [7.385, 2.356, 4.284], [8.583, 7.093, 7.99], [2.865, 5.924, 4.254], [6.861, 0.18, 3.104], [8.701, 4.373, 3.778], [1.628, 6.208, 8.726], [7.52, 0.784, 0.564], [6.046, 4.237, 3.777], [6.148, 4.7, 5.102], [1.247, 0.172, 1.275], [8.232, 5.672, 4.393], [6.456, 7.93, 3.564], [7.155, 5.665, 5.231], [6.852, 1.862, 7.139], [7.372, 3.588, 3.461], [3.606, 6.18, 7.211], [5.079, 6.332, 7.632], [1.464, 0.408, 5.092], [8.342, 4.155, 1.419], [5.437, 3.782, 0.969], [0.054, 3.856, 6.175], [6.229, 7.18, 7.103], [8.858, 2.037, 4.419], [2.396, 3.241, 3.289], [5.937, 8.643, 7.223], [1.657, 5.311, 2.061], [6.91, 0.569, 6.602], [0.151, 7.398, 6.786], [4.374, 8.287, 0.105], [6.913, 6.93, 2.773], [7.21, 6.691, 8.104], [3.615, 3.918, 2.746], [1.516, 2.599, 1.022], [0.155, 1.014, 5.51], [3.674, 4.722, 7.742], [1.569, 1.376, 0.503], [5.14, 4.646, 7.453], [5.857, 2.242, 8.149], [8.852, 3.903, 0.033], [4.933, 0.122, 8.001], [0.23, 0.386, 2.374], [8.901, 6.785, 1.407], [7.985, 0.144, 5.789], [6.385, 1.687, 0.474], [6.331, 1.375, 3.743], [1.89, 0.994, 3.961], [0.484, 3.428, 4.81], [6.149, 2.632, 1.583], [5.788, 7.589, 4.794], [8.882, 6.927, 4.486], [4.045, 7.698, 2.466], [5.315, 2.075, 2.823], [4.547, 1.552, 7.911], [4.814, 3.386, 3.632], [7.581, 7.464, 1.597], [0.856, 6.502, 2.363], [4.178, 6.022, 0.846], [8.22, 7.68, 5.64], [0.496, 4.239, 2.455], [2.018, 5.053, 0.569], [1.248, 2.867, 2.443], [0.37, 6.667, 0.06], [3.312, 0.646, 3.575], [3.869, 6.342, 2.091], [7.509, 3.094, 2.068], [3.011, 3.498, 5.602], [4.155, 1.112, 2.358], [4.615, 8.774, 1.594], [3.286, 8.174, 3.443], [5.857, 3.751, 8.473], [7.759, 0.053, 1.895], [3.969, 3.733, 1.204], [3.015, 5.383, 2.851], [6.594, 6.815, 0.477], [3.47, 4.841, 0.313], [2.761, 4.063, 6.798], [2.376, 7.364, 4.239], [4.413, 3.212, 5.204], [2.001, 3.374, 4.586], [6.842, 6.993, 5.749], [2.287, 6.734, 7.623], [1.675, 1.069, 8.05], [1.345, 3.754, 0.124], [5.057, 6.895, 0.081], [2.202, 8.167, 5.571]], "H": [[8.605, 4.7, 8.333], [0.47, 3.219, 6.936], [8.12, 2.213, 2.09], [7.038, 2.588, 5.29], [1.805, 4.521, 6.866], [7.798, 5.082, 1.477], [3.87, 0.895, 4.485], [3.481, 1.637, 1.709], [0.719, 0.632, 7.763], [3.301, 8.133, 8.974], [5.78, 1.018, 4.609], [6.538, 5.903, 2.86], [8.445, 2.983, 8.621], [1.75, 3.452, 8.165], [0.853, 8.487, 0.533], [2.118, 8.625, 1.66], [6.9, 4.024, 8.448], [5.77, 4.676, 1.483], [0.324, 4.891, 6.374], [4.672, 2.184, 5.463], [3.213, 8.427, 5.923], [1.942, 1.885, 7.39], [3.543, 2.828, 0.833], [5.242, 8.407, 5.247], [3.852, 5.789, 4.689], [5.087, 6.789, 4.611], [4.07, 1.787, 6.962], [3.613, 6.136, 6.142], [0.389, 8.587, 3.1], [7.519, 0.067, 8.733], [3.83, 1.778, 8.684], [8.435, 1.358, 0.385], [6.61, 5.812, 0.864], [2.146, 5.381, 4.845], [7.958, 3.842, 6.251], [7.755, 2.429, 7.145], [7.266, 5.623, 7.864], [2.396, 0.277, 7.884], [5.689, 8.791, 1.608], [0.315, 1.598, 6.408]]}}, "run_times": ["melt and quenches on learned NEPs in LAMMPS, and an anneal on PET-MAD-S 1.6, 6 runs (129 atoms): 9,433 to 9,803 s each on 4 vCPUs (AMD EPYC).", "r²SCAN+rVV10 relaxation in VASP, 5 runs (129 atoms): 426 to 722 s each on 16 vCPUs (AMD EPYC).", "r²SCAN response to a field in VASP, with no result, 2 runs: 44 to 55 s each on 16 vCPUs (Intel Xeon).", "r²SCAN+rVV10 elastic constants in VASP, 5 runs (129 atoms): 650 to 884 s each on 16 vCPUs (AMD EPYC, Intel Xeon).", "HSE06 levels in VASP, 4 runs (129 atoms): 90 to 423 s each on 16 vCPUs (AMD EPYC, Intel Xeon).", "r²SCAN optical spectrum in VASP, 4 runs (129 atoms): 236 to 652 s each on 16 vCPUs (AMD EPYC, Intel Xeon).", "r²SCAN response to a field in VASP, 2 runs (129 atoms): 819 to 1,237 s each on 16 vCPUs (AMD EPYC, Intel Xeon).", "r²SCAN+rVV10 force constants in VASP, 2 runs (129 atoms): 536 to 716 s each on 16 vCPUs (AMD EPYC, Intel Xeon)."]}